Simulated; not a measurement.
{"formula": "Ca2ThSi8O20", "space_group": "I422", "property": "spin–orbit splittings at the band edges", "method": {"name": "r²SCAN with spin–orbit coupling", "program": "dft", "known_error": "In our tests on 11 semiconductors with no atom heavier than tellurium, r²SCAN's split-off energies were typically 5% under the measured ones (in Carrier and Wei, arXiv:cond-mat/0403409), while its gaps are usually too narrow, and its spin splittings have had only one test against measurement (Sakano et al., arXiv:1205.3005)."}, "notes": ["The bands, and so the gap, were made self-consistent with spin–orbit coupling, with no atom moved.", "Coordinates of k are in the reciprocal axes of the conventional cell.", "The remaining notes are on the crystal's structure and ground state.", "The gap in r²SCAN is typically 20 to 30% too narrow, by our tests."], "values": {"r²SCAN_gap_without_the_coupling_eV": 5.62, "r²SCAN_gap_with_the_coupling_eV": 5.61, "valence_top_at": "zone-boundary point k = (0, 0, 1)", "conduction_bottom_at": "Γ", "valence_spin_splitting_meV": 0, "valence_spin_splitting_coefficient_α_eV_Å": "under 0.05", "conduction_spin_splitting_meV": 0, "conduction_spin_splitting_coefficient_α_eV_Å": "under 0.05"}, "structure": {"cell": {"a": 7.478, "c": 15.041}, "sites": [["Ca", "4c", 0, 0.5, 0], ["Th", "2a", 0, 0, 0], ["Si", "16k", 0.1674, 0.2479, 0.6474], ["O", "8j", 0.2037, 0.7037, 0.25], ["O", "16k", 0.0485, 0.2463, 0.3733], ["O", "16k", 0.106, 0.2569, 0.9193]], "relaxed_in": "r²SCAN", "starting_structure": "a measured one from the Crystallography Open Database"}, "ground_state": {"method": "r²SCAN", "program": "dft", "energy_above_hull_meV_per_atom": 0, "magnetic_order": "none"}, "notes_on_the_results": {"notes": ["Without the coupling, neither edge is a threefold level that lies clear of the other bands, so no split-off energy is given.", "Spins at the valence edge: the band's two branches lie within 1 meV of each other. Near the zone-boundary point k = (0, 0, 1) they have no splitting that is linear in k, or one with a coefficient under 0.05 eV Å. The fit gives about 0.027, which is too small to be resolved here.", "Spins at the conduction edge: the band's two branches lie within 1 meV of each other. Near Γ they have no splitting that is linear in k, or one with a coefficient under 0.05 eV Å."]}, "run_times": {"this_property": ["r²SCAN+SOC single point with band energies (31 atoms, 3×3×3 k-mesh, with a search for the band edges over many further k-points): 75 s on 16 vCPUs (AMD EPYC)."]}}